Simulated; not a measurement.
{"film": "amorphous In–Ga–Zn oxide (In:Ga:Zn = 5:1:6)", "defect": "one added H", "method": "Plane-wave PAW DFT in VASP 6.6.1, with the potentials In_d, Ga_d_GW, Zn, O and H, at 450 eV, in a periodic amorphous cell of about 72 metal atoms, made self-consistent at the one k-point (¼, ¼, ¼). Each run begins with a rough one in PBEsol, which in a charged cell gives a BRMIX warning, as it starts from neutral atoms. Every run is a single point at a structure that r²SCAN relaxed in our DFT code, in a cell that a learned potential had quenched. A defect's structure is a minimum from a search about one site. It needn't be the lowest there, nor its charge the stable one. The cell has one defect for about 100 O, and a uniform background cancels any charge. Its O are matched to the perfect film's by the least movement, which also names any vacant site, and a distance from the defect is from the nearest of that site and its H. r²SCAN and LAK are meta-GGAs, and HSE06 is a screened hybrid. A quadrupole coupling, as NMR sees it, is C_Q = eQV_zz/h, where V_zz is the largest principal value in size of the electric field gradient at the nucleus, with the atoms at rest and no spin. η is that tensor's asymmetry, from 0 to 1, and near 1 the sign of C_Q means little. Q is 2.85783 for ²H, −25.58 for ¹⁷O, 772 for ¹¹⁵In, 107 for ⁷¹Ga and 122 for ⁶⁷Zn, in mb (Pyykkö, Mol. Phys. 116, 1328, 2018), the last good to 8%. The cores are frozen, so their polarisation is left out. The atoms described are any H, any hydroxyl's O, the nearest metal to any H on metal and, where electrons are trapped, the nearby metal or pair of metals whose spheres gain most s electrons in r²SCAN. Beside an H, those must also match the metals that hold the electrons in our DFT code. If that leaves no O or no metal, the most changed one is added, which is that within 4 Å whose 1s level the defect moves most, up or down. In, Ga and Zn count as bonded to O within 2.65, 2.35 and 2.5 Å, and to H within 2.45, 2.2 and 2.25, and H to O within 1.3.", "film's_making": "The film is modelled by 7 cubic, periodic and stoichiometric cells of 162 atoms, with no surface and no hydrogen of their own. A learned potential cooled each from a melt, at 10 K/ps from 1,900 to 700 K, at no pressure. 1 more of this film's cells was dropped for beginning to crystallise. r²SCAN relaxed the cells to zero pressure, though a cube keeps a shear stress of about 1 GPa, and aged them: it put a vacancy (neutral, and +2) or a proton at each O, or a hydride beside each metal atom, relaxed, undid that and relaxed again, and kept any form that was over 0.04 eV lower with no O–O or metal–metal bond. A wider search can still find lower ones. A sputtered or ALD film isn't made so, and its structure may differ.", "known_errors": "Against PySCF's r²SCAN with all electrons in 11 small molecules, the gradients at In, Ga and Zn were on average 10 to 12% too small with the usual potentials, and 2 to 4% with semicore ones, which free the next s and p shells. With either they were about 4% too small at O, and 3% too large at H. In four cells of amorphous InGaZnO₄, semicore potentials raised In's by 10%, Ga's by 9% and Zn's by 4%. No value here is corrected for that. In five defects' cells with the usual potentials, a cutoff of 600 eV or four k-points moved an element's in r²SCAN by under 1% on average. No larger cell was tried, and no second code has repeated a film.", "lab_check": "Against seven measured couplings of Zn, Ga and O in crystalline oxides and hydroxides, r²SCAN's median miss was 20%, which misses our bar of 15%, LAK's 20% and HSE06's 18%. r²SCAN's were 20 to 26% too small at three Ga, 43% at the one Zn, and up to 17% too large at three O. With semicore potentials, which we tried afterwards, its median miss was 18%. We found none at In or H, or in a film.", "series": "Quadrupole couplings: added H atoms in amorphous In–Ga–Zn oxide (In:Ga:Zn = 5:1:6)", "cell": {"name": "cell 3, site 97", "atoms_with_no_defect": "In30 Ga6 Zn36 O90", "side_Å": 12.78, "film's_density_g/cm³": 6.14}, "charge": "−1", "hydrogen_is": "a hydroxyl", "atoms_within_4_Å_of_the_defect_or_described_below,_by_their_numbers_in_this_cell,_xyz_in_Å": "H 162: 0.00 0.00 0.00; O 80: 0.35 0.08 -0.91; O 150: -0.66 2.05 0.72; O 153: -1.43 -0.96 1.51; Zn 49: -2.16 0.66 0.86; Zn 55: 2.30 0.68 -0.65; In 17: -0.48 -1.68 -1.81; Zn 52: -0.33 2.19 -1.20; In 15: 1.34 -2.39 0.84; Zn 57: 0.86 2.01 1.96; O 94: -2.74 0.52 -1.05; O 152: 2.89 -1.17 -0.10; O 95: 2.53 1.53 1.08; O 91: 1.82 -0.99 2.44; Zn 70: -0.42 -0.62 3.18; O 97: -1.82 -3.07 -0.87; O 160: 0.04 1.25 3.51; O 118: -0.93 1.94 -3.06; O 155: 1.27 3.25 -1.47; In 25: -2.47 -2.76 1.25; Zn 65: -2.42 0.67 -3.04; O 159: -1.65 -1.24 -3.40", "about_this_form": ["Its H is bonded as at charge +1, and metals nearby trap the two further electrons. Except in Ga-rich films with no In, such forms nearly always lie over their site's form at +1 in HSE06, even with the Fermi level at the conduction edge.", "The film doesn't go back once this defect is undone, so its changes include a lasting rearrangement."], "nuclei": [{"nucleus": "²H of atom 162", "is": "a hydroxyl's H", "neighbours_(and_how_many_O_each_metal_has)": "nearest O at 0.974 and 2.27 Å; its O has Zn at 2.05 Å (4 O), In at 2.15 Å (4 O), Zn at 2.24 Å (5 O)", "C_Q_MHz": {"r²SCAN": 0.272, "LAK": 0.272, "HSE06": 0.273}, "η": {"r²SCAN": 0.04, "LAK": 0.04, "HSE06": 0.04}}, {"nucleus": "¹⁷O of atom 80", "is": "a hydroxyl's O", "neighbours_(and_how_many_O_each_metal_has)": "Zn at 2.05 Å (4 O), In at 2.15 Å (4 O), Zn at 2.24 Å (5 O); H at 0.974 Å", "from_the_defect_Å": 0.97, "in_the_perfect_film": "Zn at 1.93 Å (4 O), Zn at 1.96 Å (4 O), In at 2.09 Å (6 O)", "moved_from_there_Å": 0.11, "in_the_perfect_film_in_r²SCAN": {"C_Q_MHz": -5.09, "η": 0.67}, "C_Q_MHz": {"r²SCAN": 6.01, "LAK": 6.04, "HSE06": 6.1}, "η": {"r²SCAN": 0.84, "LAK": 0.97, "HSE06": 0.81}}, {"nucleus": "¹¹⁵In of atom 15", "is": "a metal with a share of the trapped electrons", "neighbours": "O at 2.15, 2.18 and 2.18 Å; nearest metal In at 3.07 Å", "from_the_defect_Å": 2.86, "in_the_perfect_film": "O at 1.99, 2.06, 2.07 and 2.09 Å; nearest metal In at 3.11 Å", "moved_from_there_Å": 0.5, "s_electrons_gained_in_r²SCAN": 0.16, "in_the_perfect_film_in_r²SCAN": {"C_Q_MHz": 327, "η": 0.56}, "C_Q_MHz": {"r²SCAN": -353, "LAK": -370, "HSE06": -375}, "η": {"r²SCAN": 0.94, "LAK": 0.87, "HSE06": 0.9}}], "other_atoms_within_4_Å": {"columns": "the atom (and its neighbours), its distance from the defect in Å, C_Q in MHz in the perfect film in r²SCAN, the same here in r²SCAN, LAK and HSE06, and η here in r²SCAN", "rows": ["O 150 (InZn3) 2.27 -1.94 -1.70 -1.64 -1.82 0.67", "O 153 (InZn2, was InZn3) 2.29 -2.23 3.48 3.29 3.64 0.61", "Zn 49 (4 O) 2.42 17.1 -23.2 -23.5 -24.5 0.57", "Zn 55 (4 O) 2.48 14.6 -16.7 -17.0 -17.4 0.89", "In 17 (4 O, was 6 O) 2.52 267 213 211 225 0.37", "Zn 52 (5 O, was 4 O) 2.52 22.3 29.9 30.4 30.4 0.53", "Zn 57 (4 O) 2.94 26.0 23.4 23.7 23.7 0.72", "O 94 (InZn3) 2.98 -2.00 2.17 2.08 2.16 0.82", "O 152 (In2GaZn) 3.12 2.54 -1.94 -1.87 -2.01 0.98", "O 95 (InGaZn2) 3.15 -2.03 -2.30 -2.22 -2.39 0.89", "O 91 (In3Zn, was In3) 3.20 2.84 2.90 -2.69 3.02 0.92", "Zn 70 (5 O, was 4 O) 3.27 -19.6 -18.2 -18.6 -18.9 0.68", "O 97 (In4) 3.67 -2.59 -1.92 -1.87 -1.97 0.51", "O 160 (InZn2) 3.73 4.35 4.31 3.93 4.50 0.22", "O 118 (GaZn3) 3.74 -2.56 -3.03 -2.90 -3.16 0.31", "O 155 (In2Zn) 3.79 4.22 4.37 4.06 4.64 0.67", "In 25 (5 O, was 6 O) 3.91 -315 89 88 96 0.62", "Zn 65 (5 O, was 4 O) 3.94 15.4 8.6 8.9 8.8 0.66", "O 159 (InZn3, was InZn2) 3.98 2.53 4.74 4.46 4.92 0.57"]}, "run_times": ["r²SCAN ground state, with core levels and field gradients, in VASP, 2 runs (162 to 163 atoms): 588 to 606 s each on 16 vCPUs (AMD EPYC, Intel Xeon).", "LAK ground state, with core levels and field gradients, in VASP (163 atoms): 651 s on 16 vCPUs (AMD EPYC).", "HSE06 ground state, with core levels and field gradients, in VASP (163 atoms): 3,699 s on 16 vCPUs (AMD EPYC)."]}